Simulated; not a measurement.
{"formula": "Cu2CdSiS4", "space_group": "Pmn2_1", "property": "piezoelectric response", "method": {"name": "r²SCAN, from the Berry phases and stresses of strained cells, the Born charges and the vibrations at Γ, at 0 K", "program": "dft", "known_error": "In our tests of r²SCAN on three crystals like wurtzite, d₃₃ was 2 to 20% from the measured one, and a soft crystal's coefficients, or those whose electrons' and atoms' parts largely cancel, can be much further off."}, "notes": ["The coefficients are the independent ones of one domain, in Voigt's notation, with x along a and y in the plane of a and b. e is for a held strain, and d for a free crystal.", "The remaining notes are on the crystal's structure and ground state.", "r²SCAN puts Cu's and Ag's filled d levels too high, so such a compound's gap is typically 0.6 to 1.1 eV too narrow, and can close."], "values": {"largest_longitudinal_e_C_per_m2": 0.36, "largest_longitudinal_d_pC_per_N": 3.9, "largest_shear_d_pC_per_N": 6.1, "size_of_hydrostatic_d_pC_per_N": 0.6, "largest_longitudinal_g_mV_m_per_N": 45.3, "largest_thickness_coupling_k2_percent": 1.0, "largest_shear_thickness_coupling_k2_percent": 1.7, "largest_clamped_film_e31f_C_per_m2": 0.33, "largest_harvesting_figure_GPa": 1.3, "e_C_per_m2": {"e15": -0.17, "e24": -0.12, "e31": -0.19, "e32": -0.22, "e33": 0.36}, "d_pC_per_N": {"d15": -6.1, "d24": -4.8, "d31": -2.0, "d32": -2.4, "d33": 3.9}, "elastic_constants_GPa": {"C11": 125, "C12": 63.0, "C13": 55.1, "C22": 116, "C23": 49.7, "C33": 151, "C44": 25.9, "C55": 27.3, "C66": 28.5}}, "structure": {"cell": {"a": 7.61, "b": 6.439, "c": 6.241}, "sites": [["Cu", "4b", 0.2485, 0.1752, 0], ["Cd", "2a", 0, 0.3469, 0.4969], ["Si", "2a", 0, 0.6809, 0.9934], ["S", "2a", 0, 0.3589, 0.9041], ["S", "2a", 0, 0.7086, 0.3359], ["S", "4b", 0.2238, 0.8405, 0.8653]], "relaxed_in": "r²SCAN", "starting_structure": "a calculated one from the Materials Project"}, "ground_state": {"method": "r²SCAN", "program": "dft", "energy_above_hull_meV_per_atom": 0, "magnetic_order": "none"}, "notes_on_the_results": {"notes": ["The longitudinal e is largest in size along c, at +0.36 C/m². Of that, −0.58 comes from the electrons with the atoms held, and +0.94 from the atoms' shifts.", "A plate's most nearly longitudinal thickness vibration has a coupling k² of up to 1.0%, with the plate's normal along c. Along it, the static permittivity with the cell held is 9.4, and the stiffness against stretching is 151 GPa. A shear thickness vibration's k² is up to 1.7%, with the normal along (x, y, z) = (0.53, 0.00, 0.85).", "In a film that its substrate holds in the plane, the transverse coefficient e₃₁,f, which is the charge on its faces for a stretch in the plane, is up to 0.33 C/m² in size, with the film's normal along c. The harvesting figure e₃₁,f²/ε is up to 1.3 GPa, with the normal along c, where the film's relative permittivity is 9.5.", "In size, the largest longitudinal d is 3.9 pC/N, along c. The largest voltage coefficient g of a plate with electrodes on its faces, which is d over the free crystal's permittivity, both along its normal, is 45.3 mV m/N, along c. The largest shear coefficient of any cut is 6.1 pC/N in size, with the field along a, and the shear in a plane that contains the field. The hydrostatic coefficient, which is the polarisation that an equal pressure on all sides gives, is 0.6 pC/N in size. For a field along the polar axis, in whichever sense gives the larger result, the least of the three principal strain coefficients is −2.4 pC/N."]}, "run_times": {"this_property": ["r²SCAN DFPT Γ-point phonons, permittivity and Born charges with their ground state (16 atoms, 72 k-points, 576-point k-mesh for the field's response in a reduced basis): 9.7 min on 16 vCPUs (AMD EPYC).", "r²SCAN single point with Berry-phase polarisation (16 atoms, 150 k-points): 48 s on 4 vCPUs (AMD EPYC).", "r²SCAN single point with Berry-phase polarisation, 6 runs (16 atoms, 150 k-points): 33 to 78 s each on 16 vCPUs, summing to 5.0 min.", "Together these used 4.0 vCPU-hours."]}}